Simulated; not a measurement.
{"formula": "Pd2ZrAl", "space_group": "Fm-3m", "property": "Bader charges", "method": {"name": "r²SCAN, with Bader's analysis of the density", "program": "our DFT code", "known_error": "In our tests on over 100 crystals, our DFT code's and VASP's mean charges of an element differed by 0.01 e in the median, and by about 0.3 e at most, in perchlorates, where our DFT code's match a calculation with all the electrons."}, "notes": ["A Bader charge is not an oxidation state: in a salt it's usually smaller, and in an alloy it also counts how the atoms share the space.", "Our own script averages the atoms' charges, and gives any maximum of the density on a bond between two like atoms of a non-metal or metalloid to those atoms.", "Electrons between the atoms, as in an electride, count as an atom's unless the density has a maximum there.", "The remaining notes are on the crystal's structure and ground state.", "A real form can lie above another if it is made at high pressure or temperature. DFT can also misrank two forms, as r²SCAN puts rutile above anatase, and hcp Co above bcc."], "caution": "The crystal's structure or ground state is in some doubt; see the notes after the results.", "values": {"mean_charges_e": {"Pd": -1.42, "Zr": 1.73, "Al": 1.11}, "mean_basin_volumes_Å3": {"Pd": 21.3, "Zr": 12.9, "Al": 10.6}}, "structure": {"cell": {"a": 6.423}, "sites": [["Pd", "8c", 0.25, 0.25, 0.25], ["Zr", "4a", 0, 0, 0], ["Al", "4b", 0.5, 0.5, 0.5]], "relaxed_in": "r²SCAN", "starting_structure": "a calculated one from the Materials Project"}, "ground_state": {"method": "r²SCAN", "program": "our DFT code", "energy_above_hull_meV_per_atom": 27, "magnetic_order": "none"}, "notes_on_the_results": {"notes": ["The remaining notes are on the crystal's structure and ground state.", "The crystal lies 27 meV per atom above another structure of this formula, one from OQMD in space group P6_3/mmc."]}, "run_times": {"this_property": ["Our DFT code, r²SCAN single point with Bader charges (4 atoms, 15×15×15 k-mesh): 6 s on 4 vCPUs (AMD EPYC)."]}}